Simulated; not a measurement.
{"formula": "ZrZn2", "space_group": "Fd-3m", "property": "the elastic constants, and the bulk, shear and Young's moduli, in a hybrid", "method": {"name": "small strains in a hybrid, starting from the crystal as relaxed in r²SCAN0", "program": "dft", "run_in": "r²SCAN0", "in_general": "The crystal is strained slightly along each independent direction, in the hybrid that relaxed it and its own magnetic order. Each cell's atoms are relaxed on a coarse k-mesh, and r²SCAN's change of stress on a fine one corrects for that, except in a magnetic or correlated insulator, or where a strain nearly closes r²SCAN's gap. The moduli are Hill's means at 0 K. The DFT code relaxes the crystal and each strained cell's atoms, and gives the stresses. Our own scripts combine them and fit the constants.", "caveats": ["Those differ slightly, which adds to the error of any difference between the runs, and can by itself fail a check."]}, "caution": "Some of these results are doubtful; see the notes after them.", "values": {"bulk_modulus_in_GPa": null, "shear_modulus_in_GPa": null, "Young's_modulus_in_GPa": null}, "structure": {"origin_choice": 2, "cell": {"a": 7.373}, "sites": [["Zr", "8a", 0.125, 0.125, 0.125], ["Zn", "16d", 0.5, 0.5, 0.5]], "relaxed_in": "r²SCAN0", "starting_structure": "a measured one from the Crystallography Open Database"}, "notes_on_the_results": {"notes": ["There are no reliable elastic constants in r²SCAN0. A strained cell lies 1.2 meV per atom lower than it would if its stress were linear in the strain, so the stresses give no reliable elastic constants. That can happen where a strain lets an open shell's orbitals or spins settle into another state, or where the crystal is near an instability.", "A linear fit to the stresses all the same gives, in GPa, C₁₁ = 208, C₁₂ = 65.0, C₄₄ = 82.4 (atoms relaxed under strains of about 2%). Hill's mean of those gives a bulk modulus of 113 GPa and a shear modulus of 77.7 GPa. These numbers may be far off, and don't count as results."]}, "run_times": {"this_calculation": ["r²SCAN relaxation in a fixed cell for the elastic constants, 3 runs (6 atoms, 13×13×13 k-mesh, spin-polarised): from 14 s (1 step) to 89 s (3 steps) on 16 vCPUs, summing to 2.8 min.", "r²SCAN0 relaxation in a fixed cell for the elastic constants, 3 runs (6 atoms, 5×5×5 k-mesh, spin-polarised): from 37 s (1 step) to 2.9 min (3 steps) on 16 vCPUs, summing to 5.8 min.", "r²SCAN single point for the elastic constants, 5 runs (6 atoms, spin-polarised): from 4 s (5×5×5 k-mesh) to 8 s (6×6×6 k-mesh) on 4 vCPUs (AMD EPYC), summing to 32 s.", "r²SCAN single point for the elastic constants (6 atoms, 13×13×13 k-mesh, spin-polarised): 23 s on 4 vCPUs (AMD EPYC).", "r²SCAN single point for the elastic constants, 2 runs (6 atoms, 13×13×13 k-mesh, spin-polarised): 51 to 58 s each on 16 vCPUs (Intel Xeon).", "r²SCAN0 single point for the elastic constants, 2 runs (6 atoms, 6×6×6 k-mesh, spin-polarised): 2.2 to 2.9 min each on 16 vCPUs (Intel Xeon).", "Together these used 4.2 vCPU-hours."]}}